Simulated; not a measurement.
{"formula": "Sr2Pt4SbAs3", "space_group": "P-4m2", "property": "relaxed structure and formation energy", "method": {"name": "r²SCAN", "program": "our DFT code", "known_error": "On compounds other than oxides and halides in our tests, it missed measured formation enthalpies by 0.06 eV per atom and volumes by 1.6% on average. Its competing phases and elements may have used any of our builds. Put on one zero, their energies agreed within 0.13 meV per atom in nine of ten, but about one magnetic run in fifty ended in another state."}, "notes": ["A learned potential took the relaxation's first steps, and DFT finished it. No distortion of lower symmetry was looked for, except any that an order of spins or orbitals brings, so the crystal may be unstable against one.", "The values with spin–orbit coupling rest on a further run, with no atom moved. All the others leave it out. In our tests on six compounds, our DFT code and VASP differed by 0.01 eV per atom on average in the coupling's effect on the formation energy.", "The hull is built from a list of measured and predicted phases of these elements, in the same method. Most of those were relaxed by a learned potential and then loosely by DFT, which in a few left the potential's cell as it was.", "In our tests the cohesive energies of 22 transition metals missed by 0.4 eV per atom on average, and a compound carries its elements' errors in proportion.", "The states at the Fermi level are averaged over about 0.1 eV.", "A label such as Pt1 counts that element's sites, in the structure's order.", "Our list of phases has no other structure of this formula, so none was compared."], "structure": {"cell": {"a": 4.539, "c": 10.139}, "sites": [["Sr", "2g", 0, 0.5, 0.2408], ["Pt", "1a", 0, 0, 0], ["Pt", "1b", 0.5, 0.5, 0], ["Pt", "2g", 0, 0.5, 0.6323], ["Sb", "1c", 0.5, 0.5, 0.5], ["As", "1d", 0, 0, 0.5], ["As", "2g", 0, 0.5, 0.8769]], "relaxed_in": "r²SCAN", "before_relaxation": {"source": "a calculated one from the Alexandria database", "space_group": "P-4m2", "cell": {"a": 4.527, "c": 10.422}, "sites": [["Sr", "2g", 0, 0.5, 0.2385], ["Pt", "1a", 0, 0, 0], ["Pt", "1b", 0.5, 0.5, 0], ["Pt", "2g", 0, 0.5, 0.6352], ["Sb", "1c", 0.5, 0.5, 0.5], ["As", "1d", 0, 0, 0.5], ["As", "2g", 0, 0.5, 0.8747]]}}, "values": {"formation_energy_eV_per_atom": -0.802, "energy_above_hull_meV_per_atom": 103, "cohesive_energy_eV_per_atom": 4.55, "band_gap_eV": 0.0, "states_at_fermi_level_per_eV_per_atom": 0.52, "unenhanced_sommerfeld_coefficient_mJ_per_K2_per_mol_of_atoms": 1.22, "density_g_per_cm3": 10.35, "volume_Å3_per_atom": 20.89, "magnetic_order": "none", "formation_energy_with_spin_orbit_eV_per_atom": -0.779, "band_gap_with_spin_orbit_eV": 0.0, "states_at_fermi_level_with_spin_orbit_per_eV_per_atom": 0.51, "dimensions_of_bonding": 3, "is_polar": false, "nearest_neighbours_Å": {"Pt–As": 2.48, "Pt–Sb": 2.64, "Sr–Pt": 3.33}, "neighbours": {"Sr": "8 Pt (4 at 3.33 and 4 at 3.46 Å), 6 As (4 at 3.42 and 2 at 3.47 Å) and 2 Sb at 3.47 Å [1 more As at 3.69 Å]", "Pt1 and Pt2": "4 As at 2.59 Å, 4 Pt at 3.21 Å and 4 Sr at 3.33 Å [PtAs₄ tetrahedron, angles 103 to 122°]", "Pt3": "3 As (1 at 2.48 and 2 at 2.64 Å), 2 Sb at 2.64 Å and 4 Sr at 3.46 Å", "Sb": "4 Pt at 2.64 Å, 4 As at 3.21 Å and 4 Sr at 3.47 Å", "As1": "4 Pt at 2.64 Å, 4 Sb at 3.21 Å and 4 Sr at 3.47 Å", "As2": "5 Pt (1 at 2.48 and 4 at 2.59 Å) and 4 Sr at 3.42 Å"}, "lowest_mixture_of_other_formulas": [{"formula": "SrPtAs", "space_group": "I4_1md", "share_of_atoms": 0.4, "formation_energy_eV_per_atom": -1.164, "structure_is_from": "Alexandria"}, {"formula": "SrPt4As6", "space_group": "C2/c", "share_of_atoms": 0.283, "formation_energy_eV_per_atom": -0.769, "structure_is_from": "the Materials Project"}, {"formula": "SrPt4Sb6", "space_group": "C2/c", "share_of_atoms": 0.183, "formation_energy_eV_per_atom": -0.691, "structure_is_by_analogy": true}, {"formula": "Sr2Pt8As", "space_group": "Amm2", "share_of_atoms": 0.133, "formation_energy_eV_per_atom": -0.712, "structure_is_by_analogy": true}], "energy_above_that_mixture_meV_per_atom": 103}, "notes_on_the_results": {"notes": ["Through its 6 As, Sr shares faces with 2 Sr, edges with 2 Sr, 9 Pt and 2 Sb, and corners with 8 Sr (Sr–As–Sr 125 to 139°), 10 Pt and 4 Sb. Through their 4 As, Pt1 and Pt2 each share edges with 4 Sr and 4 Pt, and corners with 8 Sr and 8 Pt (Pt–As–Pt 119 to 122°). Through its 3 As, Pt3 shares edges with 5 Sr and 2 Sb, and corners with 2 Sr, 10 Pt (Pt–As–Pt 105 to 119°) and 4 Sb. Through its 4 As, Sb shares edges with 4 Sr, 4 Pt and 4 Sb, and corners with 8 Sr, 8 Pt and 4 Sb (Sb–As–Sb 180°).", "The formation energy is relative to fcc Sr (ferromagnetic in r²SCAN, unlike the real metal; the moments lower that metal by about 8 meV per Sr atom), fcc Pt, rhombohedral Sb and black As (not its usual form).", "No lower state came from starting with parallel or opposed spins."]}, "run_times": {"relaxation_and_ground_state": ["The learned potential PET-MAD, first guess at the structure, which DFT may not use (10 atoms): 13 s on 4 vCPUs (AMD EPYC).", "Our DFT code, r²SCAN single point, 9 runs (10 atoms): from 9 s (192 k-points, light settings) to 19 s (192 k-points, spin-polarised, light settings) on 4 vCPUs (AMD EPYC), summing to 2.2 min.", "Our DFT code, r²SCAN single point, 3 runs (20 atoms, spin-polarised, light settings): from 20 s (98 k-points) to 38 s (128 k-points) on 16 vCPUs (AMD EPYC), summing to 87 s.", "Our DFT code, r²SCAN relaxation, 2 runs (10 atoms): 12 s (192 k-points, 5 steps) and 17 s (432 k-points, 4 steps) on 16 vCPUs (AMD EPYC).", "Our DFT code, r²SCAN single point with band energies (10 atoms, 216 k-points, bands at 121 k-points): 14 s on 16 vCPUs (AMD EPYC).", "Our DFT code, r²SCAN single point with density of states (10 atoms, 147 k-points, 1,176-point k-mesh for the density of states): 18 s on 16 vCPUs (AMD EPYC).", "Our DFT code, r²SCAN+SOC single point with density of states (10 atoms, 147 k-points, 1,176-point k-mesh for the density of states): 45 s on 16 vCPUs (AMD EPYC).", "Together these used 61 vCPU-minutes."]}}